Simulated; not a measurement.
{"formula": "MgVO2", "space_group": "Fd-3m", "property": "magnetocrystalline anisotropy and orbital moments", "method": {"name": "r²SCAN with spin–orbit coupling, in the projected form, by second variation, without the spins' canting", "program": "dft", "known_error": "On insulators with first-row d³ or high-spin d⁵ ions in our tests, it missed the measured anisotropy by up to 0.35 meV per magnetic atom. On eight of those in the DFT code, second variation missed by up to 0.13 meV, which was half of that crystal's measured value, and gave the wrong sign for one with a tiny anisotropy. r²SCAN has no unique form for spins that can tilt. On 60 random magnets with small cells, in the DFT code but with older PAW data and coarser k-meshes, the spin–orbit part in its multicollinear form, which we trust less, differed from the projected form's by a median of 21%, and had the other sign for 6."}, "notes": ["These values belong to the calculated collinear order, which may well not be the real one, and another order would have others.", "Spin–orbit coupling is added to the collinear state by second variation. In r²SCAN the spin moments within atomic spheres are V ±2.13 μB. This calculation leaves out the U, so its moments and gap differ from the ground state's. Without spin–orbit coupling, and on a rough k-mesh, the gap is about 1.8 eV.", "The anisotropy is for 0 K, and includes the dipolar energy. We haven't tested the orbital moments against measurements.", "The remaining notes are on the crystal's structure and ground state.", "In our tests on oxides, the gap in r²SCAN with a U missed measured ones by 0.5 eV on average, and was about as often too wide as too narrow.", "r²SCAN+U can choose the wrong magnetic order, or give one to a crystal that really has none."], "caution": "The crystal's structure or ground state is in some doubt; see the notes after the results.", "values": {"anisotropy_constant_MJ_per_m3": 0.067, "anisotropy_energy_meV_per_magnetic_atom": 0.016, "easy_axis": "c", "direction_is_clear_of_the_known_error": false, "orbital_moments_μB": {"spins along c": {"V": -0.022}, "spins along a": {"V": -0.023}}}, "structure": {"origin_choice": 2, "cell": {"a": 8.526}, "sites": [["Mg", "16c", 0, 0, 0], ["V", "16d", 0.5, 0.5, 0.5], ["O", "32e", 0.2459, 0.2459, 0.2459]], "relaxed_in": "r²SCAN+U (U = 1 eV on V)", "starting_structure": "a calculated one from the Open Quantum Materials Database"}, "ground_state": {"method": "r²SCAN+U", "program": "dft", "energy_above_hull_meV_per_atom": 3, "magnetic_order": "antiferromagnetic"}, "notes_on_the_results": {"notes": ["In the calculated order, spins are opposed in 2/3 of the V–V pairs at 3.01 Å. The real crystal's pattern can be another.", "The easy axis comes out as c. Spins at right angles to it, along a, cost 0.0161 meV per magnetic atom more, so K = 0.067 MJ/m³. K is less than semilocal functionals usually miss by in an insulator, so which direction is easier isn't settled. The order has less symmetry than the crystal, and this is for the domain whose spins are reversed by the shortest step along [011] and kept by that along [110].", "In meV per magnetic atom, the energy along a less that along c is made of −0.0042 from spin–orbit coupling in second variation and +0.0203 from the dipolar fields between the atoms (without a sample's shape). Half the change in each element's spin–orbit energy is Mg +0.0000, V −0.0041, O −0.0002. That splits what two elements cause together equally between them, and would add up to the first part if second order were exact.", "Orbital moments are means over a site's atoms, projected on orthogonalised (Löwdin) atomic orbitals, in second variation, and positive where parallel to the atom's spin.", "The dipolar part is summed over the spin density of the run without spin–orbit coupling. It leaves out each atom's field on itself, taking an atom to be all the points that lie nearest to it. With touching spheres as the atoms, it would be +0.0205 meV per magnetic atom, in place of +0.0203.", "In its projected form, r²SCAN sees the spin density only along the direction that is being tested, so a tilt of the spins away from that direction has no exchange field. Symmetry lets the spins cant when they lie along some of these directions. The projected form leaves out the energy of that canting, which can exceed the whole anisotropy, and reverse its sign. Second variation in the multicollinear form, which includes canting but can also give an ion a false anisotropy, above all one of spin ½, would make the whole energy along a less that along c +0.0207 meV per magnetic atom, in place of +0.0161.", "The finest k-mesh has 256 points, with a smearing of 0.05 eV. The directions are compared by their free energies at that smearing. The PAW data and the cutoff, of 594 eV, are the defaults of the DFT code.", "The remaining notes are on the crystal's structure and ground state.", "The lowest calculated mixture of competing phases rests on the fitted energy of V, with which that metal's compounds are usually off by 0.1 eV for each of its atoms, and seldom by over 0.3. Alloys and other metal-rich compounds of V are left out in r²SCAN+U, and one of them might lower the mixture.", "In its magnetic order, a distortion shifts atoms by up to 0.03 Å, which is averaged out in the structure that is given."]}, "run_times": {"this_property": ["r²SCAN single point (32 atoms, 32 k-points, spin-polarised): 40 s on 4 vCPUs (Intel Xeon).", "NumPy and SciPy, dipolar sum over the spin density: 35 s on 4 vCPUs (Intel Xeon).", "r²SCAN single point with force-theorem magnetic anisotropy, continued from the converged state, 3 runs (32 atoms, 32 k-points, spin-polarised): from 3.1 min to 11 min (256-point k-mesh for the non-self-consistent bands) on 4 vCPUs (Intel Xeon), summing to 24 min.", "Together these used 1.7 vCPU-hours."]}}